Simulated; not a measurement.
{"formula": "Sc5BS4", "space_group": "I4/m", "property": "optical response and colour of a metal", "method": {"name": "r²SCAN", "program": "dft", "known_error": "In our tests on 21 metals, its reflectance near 633 nm missed the measured one by 4 percentage points in the median, but by 19 to 28 in copper, TiN and AuAl₂, and in an earlier test by 38 in VN."}, "notes": ["The spectrum is that of independent particles, without local fields or spin–orbit coupling. The free electrons' damping isn't calculated, but taken as 0.1 eV. The transitions between bands are smeared by 0.1 eV, and their lifetimes, which would smooth peaks and dips, are left out.", "A reflectance is a flat surface's at normal incidence, and the colour is that of its mirror reflection in daylight. They and ε are means over polarisations. The film is free-standing and has that mean ε, and the sunlight is AM1.5G. The sphere is far smaller than the wavelength, and a value for a range is a mean over photon energy.", "The lowest plasmon is taken as the first energy at which ε₁ rises through zero with an ε₂ under 2, or under 5 if that zero is sharp. The strongest peak of energy loss can lie far higher. Over 8 eV ε₁ often grazes zero, so the plasmon can be many eV wide, and another zero could have counted. Its energy hasn't been tested against measurement."], "values": {"unscreened_plasma_energy_of_free_electrons_eV": 4.07, "least_unscreened_plasma_energy_over_polarisations_eV": 3.86, "polarisation_of_plasmon_and_onset": "along c", "lowest_plasmon_eV": 12.14, "interband_onset_eV": null, "reflectance_percent": {"450 nm": 29, "550 nm": 33, "633 nm": 35, "650 nm": 35}, "permittivity_at_633_nm": {"ε1": 3.6, "ε2": 9.2}, "interband_ε2": {"0.5 eV": 14, "0.75 eV": 5.5, "1 eV": 2.7, "1.25 eV": 2.4, "1.5 eV": 5.9, "2 eV": 9.0, "3 eV": 5.7, "5 eV": 6.3}, "colour_CIELAB": {"L*": 64, "a*": 1, "b*": 6, "C*": 6}, "sunlight_absorbed_by_an_opaque_piece_percent": 58, "daylight_through_a_10_nm_film_percent": 47, "width_of_hyperbolic_range_eV": 0.0, "absorption_of_a_small_sphere_in_water_um2_per_um3": {"400 to 700 nm": 21, "700 to 1350 nm": 15}, "mean_interband_ε2_from_800_to_2500_nm": 4.6}, "structure": {"cell": {"a": 8.187, "c": 5.157}, "sites": [["Sc", "2a", 0, 0, 0], ["Sc", "8h", 0.2251, 0.4082, 0], ["B", "2b", 0, 0, 0.5], ["S", "8h", 0.0957, 0.6973, 0]], "relaxed_in": "r²SCAN", "starting_structure": "a calculated one from the Alexandria database"}, "ground_state": {"method": "r²SCAN", "program": "dft", "energy_above_hull_meV_per_atom": 14, "magnetic_order": "none"}, "notes_on_the_results": {"notes": ["The free electrons' plasma energy is 4.07 eV (3.9 across c and 4.5 along c). The plasmon is given for light polarised along c, where the crystal conducts best. That polarisation's ε₁ first rises through zero at 1.29 eV, but with an ε₂ of 3.9 that is too damped to count as a plasmon. With such a loss a zero counts only if its width is under a fifth of its energy, and this one's width is 0.28 eV, which depends on the assumed damping. The lowest zero that is sharp, or has little loss, is the plasmon at 12.14 eV. By axis, the lowest plasmons are: 1.27 eV across c and none under 8 eV (a zero at 1.29 eV is too damped) along c.", "Up to 8 eV, the mean ε₂ of the transitions between bands has local peaks of 9.0 at 2.0 eV and 7.0 at 6.0 eV. For light polarised along c, the ε₂ of the transitions between bands is already over 1 at 0.3 eV, the lowest energy that is looked at, so no onset is given. A clear window, in which it stays under 1 just above the plasmon, is looked for only where the plasmon lies under 5 eV.", "At 633 nm, depending on the polarisation, it reflects 37% across c and 32% along c, a contrast of 5 points.", "Between 0.5 and 5 eV, a small sphere of it in water absorbs with its most prominent peak at 1.17 eV, where its cross-section for each volume is 39 μm² per μm³ and ε is −3.9 + 3.0i for the polarisation that absorbs most. The sphere's plasmon needs ε₁ near −3.5 and a small ε₂."]}, "run_times": {"this_property": ["r²SCAN single point with independent-particle optics (10 atoms, 360 k-points, 77 empty bands): 38 min on 4 vCPUs (AMD EPYC)."]}}